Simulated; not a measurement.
{"film": "amorphous InGaZnO₄ of low density (5.24 g/cm³)", "defect": "an oxygen vacancy", "method": "Plane-wave PAW DFT in VASP 6.6.1, with the potentials In_d, Ga_d_GW, Zn, O and H, at 450 eV, in a periodic amorphous cell of about 72 metal atoms, made self-consistent at the one k-point (¼, ¼, ¼). Each run begins with a rough one in PBEsol, which in a charged cell gives a BRMIX warning, as it starts from neutral atoms. Every run is a single point at a structure that r²SCAN relaxed in our DFT code, in a cell that a learned potential had quenched. A defect's structure is a minimum from a search about one site. It needn't be the lowest there, nor its charge the stable one. The cell has one defect for about 100 O, and a uniform background cancels any charge. Its O are matched to the perfect film's by the least movement, which also names any vacant site, and a distance from the defect is from the nearest of that site and its H. r²SCAN and LAK are meta-GGAs, and HSE06 is a screened hybrid. A hyperfine coupling, as ESR or ENDOR sees it, is between the cell's one unpaired electron and a nucleus, with the atoms at rest, scalar relativity and no spin–orbit coupling. It has an isotropic (Fermi contact) part and a dipolar one, and its principal values include both. The core's polarisation is included for O, and left out for the metals. The nuclear g-factors are 5.586 for ¹H, −0.758 for ¹⁷O, 1.231 for ¹¹⁵In, 1.344 for ⁶⁹Ga and 0.350 for ⁶⁷Zn, from PySCF's table. An atom's spin is that within its own sphere, so the atoms' spins add up to less than one, and H's small sphere holds only about 37% of a neutral H atom's. The spread is the share of the atoms over which the spin lies, by the participation ratio of their spins' sizes. The pattern's standard deviation is that in field of all the ESR lines together, resolved splittings included, from the couplings of all the cell's In, Ga and H, taken as those isotopes, over all directions, at a g of 2 and in a much greater field. It isn't one line's width, and where one nucleus gives most of it, ESR may see separate lines. In, Ga and Zn count as bonded to O within 2.65, 2.35 and 2.5 Å, and to H within 2.45, 2.2 and 2.25, and H to O within 1.3.", "film's_making": "The film is modelled by 8 cubic, periodic and stoichiometric cells of 168 atoms, with no surface and no hydrogen of their own. A learned potential cooled each from a melt, at 10 K/ps from 1,900 to 700 K, in a swollen box that it then released, which left it less dense, with wider voids. r²SCAN relaxed the cells to zero pressure, though a cube keeps a shear stress of about 1 GPa, and aged them: it put a vacancy (neutral, and +2) or a proton at each O, or a hydride beside each metal atom, relaxed, undid that and relaxed again, and kept any form that was over 0.04 eV lower with no O–O or metal–metal bond. A wider search can still find lower ones. A sputtered or ALD film isn't made so, and its structure may differ.", "known_errors": "Such a form is almost never the stable one, and many sites have none. Of about 2,100, 99% lay over the mean of the two neighbouring charges in HSE06, and a neutral H atom by 1.7 to 3.2 eV. In eight small radicals in r²SCAN, each element's largest principal values were on average within 3% of those of PySCF with all electrons. In another, whose spin lies in a p orbital of O, r²SCAN's isotropic part there was 50% too large, and HSE06's 4%. At a Zn with spin in its d shell, the core's term that is left out can exceed the isotropic coupling. In six defects' cells in r²SCAN, four k-points moved the largest isotropic coupling by at most 3%, though in three the gap closed, so a larger cell, which wasn't tried, might not hold the electron so. LAK's and HSE06's values are at r²SCAN's structure, and would differ at their own. No second code has repeated a film.", "lab_check": "Against the largest principal values at ten nuclei, of interstitial Zn in ZnSe, H in CaF₂, muonium in MgO and the radicals ZnH, GaO and InO, HSE06's median miss was 5%, with eight within 30%, which passes our bars of 15% and three quarters. r²SCAN's was 5%, and LAK's 6%. But the only Ga and In among them, in GaO and InO, were 46 and 68% too small in HSE06, 30 and 44% in r²SCAN, and 10 and 12% in LAK. We found no measured coupling of a vacancy, or in a film.", "series": "Hyperfine couplings: oxygen vacancies in amorphous InGaZnO₄ of low density (5.24 g/cm³)", "cell": {"name": "cell 3, site 156", "atoms_with_no_defect": "In24 Ga24 Zn24 O96", "side_Å": 13.47, "film's_density_g/cm³": 5.24}, "charge": "+1", "metals_about_the_vacant_site_in_the_perfect_film": "Ga2Zn", "atoms_within_4_Å_of_the_defect_or_described_below,_by_their_numbers_in_this_cell,_xyz_in_Å": "the vacant site: 0.00 0.00 0.00; Zn 61: 0.39 0.41 1.67; Ga 31: 0.96 -1.14 -0.97; O 103: -1.53 0.87 1.85; O 152: 2.15 1.09 1.10; Ga 27: -2.62 0.79 0.32; O 76: -2.73 -0.94 -0.32; O 120: -2.01 1.85 -1.03; O 127: 0.59 -2.95 -0.68; O 73: 0.65 -1.32 -2.79; O 92: 2.78 -0.76 -1.28; O 160: 0.56 3.49 0.44; O 150: 0.42 -2.66 2.40; O 77: 1.22 0.03 3.41; Ga 40: 2.23 2.86 0.53; In 18: -0.90 3.62 -1.05; Ga 45: 0.90 -3.72 0.94; In 9: 3.95 0.48 -0.17; In 19: -2.15 1.53 3.70; In 5: 0.96 -3.80 -2.72", "electrons": "one more than O²⁻, OH⁻, H⁻ and H₂ need", "spin's_spread": {"r²SCAN": 0.032, "LAK": 0.034, "HSE06": 0.028}, "atom_with_the_most_spin_in_its_sphere": {"r²SCAN": "Ga 31", "LAK": "Ga 31", "HSE06": "Ga 31"}, "nuclei,_which_are_any_H_and_the_atoms_with_the_most_spin_or_contact_density": [{"nucleus": "⁶⁹Ga of atom 31", "neighbours": "O at 1.85, 1.87 and 1.89 Å; nearest metal Zn at 2.84 Å", "from_the_defect_Å": 1.78, "in_the_perfect_film": "O at 1.80, 1.83, 1.87 and 1.87 Å; nearest metal Zn at 2.84 Å", "moved_from_there_Å": 0.08, "spin_in_s,_p_and_d": {"r²SCAN": "0.110 0.115 0.003", "LAK": "0.111 0.109 0.001", "HSE06": "0.115 0.118 0.005"}, "isotropic_coupling_MHz": {"r²SCAN": 2101, "LAK": 2156, "HSE06": 2164}, "principal_values_MHz": {"r²SCAN": [2029, 2030, 2244], "LAK": [2082, 2082, 2304], "HSE06": [2089, 2089, 2314]}}, {"nucleus": "¹⁷O of atom 127", "neighbours_(and_how_many_O_each_metal_has)": "Ga at 1.82 Å (4 O), Ga at 1.87 Å (3 O), In at 2.24 Å (6 O)", "from_the_defect_Å": 3.09, "in_the_perfect_film": "Ga at 1.81 Å (4 O), Ga at 1.87 Å (4 O), In at 2.23 Å (6 O)", "moved_from_there_Å": 0.05, "spin_in_s,_p_and_d": {"r²SCAN": "0.005 0.055 0.000", "LAK": "0.006 0.059 0.000", "HSE06": "0.006 0.054 0.000"}, "isotropic_coupling_MHz": {"r²SCAN": -48.7, "LAK": -50.9, "HSE06": -48.5}, "principal_values_MHz": {"r²SCAN": [-37.1, -37.8, -71.2], "LAK": [-39.8, -39.9, -73.1], "HSE06": [-36.9, -37.7, -71.0]}}, {"nucleus": "¹⁷O of atom 92", "neighbours_(and_how_many_O_each_metal_has)": "Ga at 1.89 Å (3 O), Zn at 1.97 Å (4 O), In at 2.04 Å (5 O)", "from_the_defect_Å": 3.16, "in_the_perfect_film": "Ga at 1.87 Å (4 O), Zn at 1.96 Å (4 O), In at 2.04 Å (5 O)", "moved_from_there_Å": 0.07, "spin_in_s,_p_and_d": {"r²SCAN": "0.004 0.056 0.000", "LAK": "0.005 0.059 0.000", "HSE06": "0.005 0.056 0.000"}, "isotropic_coupling_MHz": {"r²SCAN": -38.4, "LAK": -40.9, "HSE06": -38.4}, "principal_values_MHz": {"r²SCAN": [-26.6, -27.2, -61.3], "LAK": [-29.8, -30.0, -62.8], "HSE06": [-26.4, -27.3, -61.3]}}, {"nucleus": "⁶⁷Zn of atom 61", "neighbours": "O at 1.96, 1.98 and 1.98 Å; nearest metal Zn at 2.94 Å", "from_the_defect_Å": 1.77, "in_the_perfect_film": "O at 1.92, 1.95, 2.00 and 2.01 Å; nearest metal Ga at 2.83 Å", "moved_from_there_Å": 0.23, "spin_in_s,_p_and_d": {"r²SCAN": "0.020 0.022 0.012", "LAK": "0.018 0.021 0.014", "HSE06": "0.021 0.023 0.011"}, "isotropic_coupling_MHz": {"r²SCAN": 90, "LAK": 77, "HSE06": 92}, "principal_values_MHz": {"r²SCAN": [84, 88, 100], "LAK": [69, 74, 87], "HSE06": [86, 89, 102]}}, {"nucleus": "¹¹⁵In of atom 19", "neighbours": "O at 2.07, 2.10, 2.14 and 2.14 Å; nearest metal In at 3.15 Å", "from_the_defect_Å": 4.55, "in_the_perfect_film": "O at 1.99, 2.11, 2.12 and 2.14 Å; nearest metal In at 3.11 Å", "moved_from_there_Å": 0.06, "spin_in_s,_p_and_d": {"r²SCAN": "0.005 0.002 0.000", "LAK": "0.004 0.002 0.000", "HSE06": "0.004 0.002 0.000"}, "isotropic_coupling_MHz": {"r²SCAN": 152, "LAK": 124, "HSE06": 116}, "principal_values_MHz": {"r²SCAN": [150, 150, 156], "LAK": [122, 122, 129], "HSE06": [114, 114, 121]}}, {"nucleus": "¹¹⁵In of atom 5", "neighbours": "O at 2.06, 2.10, 2.14, 2.24, 2.51 and 2.54 Å; nearest metal Zn at 3.13 Å", "from_the_defect_Å": 4.77, "in_the_perfect_film": "O at 2.07, 2.10, 2.14, 2.23, 2.36 and 2.64 Å; nearest metal Ga at 3.09 Å", "moved_from_there_Å": 0.05, "spin_in_s,_p_and_d": {"r²SCAN": "0.003 0.001 0.001", "LAK": "0.003 0.001 0.001", "HSE06": "0.003 0.001 0.001"}, "isotropic_coupling_MHz": {"r²SCAN": 87.6, "LAK": 70.9, "HSE06": 79.6}, "principal_values_MHz": {"r²SCAN": [85.2, 85.7, 92.0], "LAK": [68.5, 68.7, 75.5], "HSE06": [77.3, 77.5, 84.1]}}], "ESR_pattern's_standard_deviation_mT": {"whole": {"r²SCAN": 86.0, "LAK": 87.5, "HSE06": 87.8}, "without_the_nucleus_that_adds_most": {"r²SCAN": 18.2, "LAK": 15.0, "HSE06": 14.6}}, "run_times": ["r²SCAN single point with spin, and hyperfine couplings, in VASP (167 atoms): 2,994 s on 16 vCPUs (AMD EPYC).", "LAK single point with spin, and hyperfine couplings, in VASP (167 atoms): 4,963 s on 16 vCPUs (AMD EPYC).", "HSE06 single point with spin, and hyperfine couplings, in VASP (167 atoms): 3,674 s on 32 vCPUs (Intel Xeon)."]}